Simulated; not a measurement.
{"formula": "V2Rh3Ir3", "space_group": "Pm", "property": "electric field gradients and quadrupole couplings", "method": {"name": "r²SCAN", "program": "dft", "known_error": "These runs use's own PAW data, which differ from the ground state's."}, "notes": ["The gradients are for atoms at rest. Vzz is the tensor's principal value of largest size. A coupling is the size of eQVzz/h, for the isotope's tabulated quadrupole moment Q (Stone, IAEA, INDC(NDS)-0833, 2021). A site's number counts its element's sites in the structure's order.", "Spin–orbit coupling is left out, which can move the gradients at and beside Ir. In our tests it moved some heavy elements' by next to nothing, and Bi's in Bi₂Se₃ by over half."], "caution": "Some of these results are doubtful; see the notes after them.", "structure": {"cell": {"a": 5.387, "b": 4.306, "c": 5.399, "beta": 119.75}, "sites": [["V", "1a", 0, 0, 0], ["V", "1b", 0.3343, 0.5, 0.6728], ["Rh", "1a", 0.002, 0, 0.5027], ["Rh", "1a", 0.5003, 0, 0.5042], ["Rh", "1b", 0.8353, 0.5, 0.1704], ["Ir", "1a", 0.5007, 0, 1.0011], ["Ir", "1b", 0.3331, 0.5, 0.1698], ["Ir", "1b", 0.8347, 0.5, 0.6709]], "relaxed_in": "r²SCAN", "starting_structure": "a calculated one from the Open Quantum Materials Database"}, "values": {"sites": {"V1": {"Vzz_1e21_V_per_m2": -2.14, "asymmetry": 0.51, "isotope": "51V", "quadrupole_coupling_size_MHz": 2.69, "highest_NQR_line_MHz": 0.561}, "V2": {"Vzz_1e21_V_per_m2": -1.2, "asymmetry": 0.89, "isotope": "51V", "quadrupole_coupling_size_MHz": 1.51, "highest_NQR_line_MHz": 0.297}, "Rh1": {"Vzz_1e21_V_per_m2": -2.84, "asymmetry": 0.87}, "Rh2": {"Vzz_1e21_V_per_m2": -3.29, "asymmetry": 0.63}, "Rh3": {"Vzz_1e21_V_per_m2": 2.33, "asymmetry": 0.73}, "Ir1": {"Vzz_1e21_V_per_m2": -9.3, "asymmetry": 0.58, "Vzz_axis": "along b", "isotope": "191Ir", "quadrupole_coupling_size_MHz": 183, "highest_NQR_line_MHz": 96.7}, "Ir2": {"Vzz_1e21_V_per_m2": 6.97, "asymmetry": 0.97, "isotope": "191Ir", "quadrupole_coupling_size_MHz": 137, "highest_NQR_line_MHz": 78.8}, "Ir3": {"Vzz_1e21_V_per_m2": 8.13, "asymmetry": 0.38, "Vzz_axis": "at 81° to its shortest bond (to V)", "isotope": "191Ir", "quadrupole_coupling_size_MHz": 160, "highest_NQR_line_MHz": 82.1}}}, "ground_state": {"method": "r²SCAN", "program": "dft", "energy_above_hull_meV_per_atom": 0, "magnetic_order": "none"}, "notes_on_the_results": {"notes": ["By Löwdin's projections in the DFT code, Ir1's d orbitals hold 7.88 electrons, and dxy + dx²−y² − (dxz + dyz)/2 − dz² is +0.02, with z along the axis of Vzz; Ir2's d orbitals hold 7.87 electrons, and dxy + dx²−y² − (dxz + dyz)/2 − dz² is −0.01, with z along the axis of Vzz; Ir3's d orbitals hold 7.89 electrons, and dxy + dx²−y² − (dxz + dyz)/2 − dz² is −0.01, with z along the axis of Vzz. These counts move charge from anions to cations, so they compare only between sites with like neighbours, and to about 0.03 electron. A positive imbalance makes Vzz more positive, but uneven p orbitals, which aren't counted, often outweigh it.", "The gradient at Ir1, Ir2 and Ir3 is less sure than the known error says.", "At V1, V2, Rh1, Rh2 and Rh3, a coarser mesh of k-points may change the gradient by up to a quarter, or by 0.04 × 10²¹ V/m² where it is small.", "Where the asymmetry is near 1, Vzz's sign and axis say little."]}, "run_times": {"this_property": ["r²SCAN single point with electric field gradients (8 atoms, 3,510 k-points): 54 s on 16 vCPUs (Intel Xeon).", "r²SCAN single point with electric field gradients on a coarser k-mesh as a check (8 atoms, 1,728 k-points): 3.9 min on 4 vCPUs (Intel Xeon).", "r²SCAN single point (8 atoms, 900 k-points): 32 s on 16 vCPUs (AMD EPYC).", "Together these used 38 vCPU-minutes."]}}